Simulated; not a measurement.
{"formula": "InAlSe2", "space_group": "C2/m", "property": "band gap", "method": {"name": "HSE06, without phonons or spin–orbit coupling, but for the values that name the coupling", "program": "dft", "known_error": "In our tests HSE06 closed several narrow gaps, of up to 0.3 eV, and an optical one of 0.75 eV. A zero can also be false where the real crystal has a lower symmetry."}, "notes": ["The calculation keeps the crystal's symmetry, so it could miss a gap that needs orbitals or charges to order, or atoms to pair.", "The change that spin–orbit coupling makes to the gap is from HSE06 made self-consistent with it."], "structure": {"cell": {"a": 10.941, "b": 5.969, "c": 6.966, "beta": 92.91}, "sites": [["In", "4i", 0.2342, 0, 0.5545], ["Al", "4g", 0, 0.2533, 0], ["Se", "4i", 0.0067, 0, 0.7349], ["Se", "4i", 0.3306, 0, 0.9631]], "relaxed_in": "r²SCAN+rVV10", "starting_structure": "a calculated one from the Alexandria database"}, "values": {"band_gap_eV": 0.0, "band_gap_with_spin_orbit_eV": 0.0}, "ground_state": {"method": "r²SCAN+rVV10", "program": "dft", "energy_above_hull_meV_per_atom": 82, "band_gap_eV": 0.0, "magnetic_order": "none"}, "notes_on_the_results": {"notes": ["The valence and conduction bands overlap, by at least 0.37 eV.", "With the coupling, the valence and conduction bands overlap, by at least 0.38 eV.", "The remaining notes are on the crystal's structure and ground state.", "The crystal's relaxation began in space group P1 with 8 atoms in the primitive cell, and ended within 0.03 Å of the higher symmetry of space group C2/m.", "Started from a learned potential's guess instead, DFT relaxes the crystal into another form, with space group I4/mcm and 25.10 Å³ per atom, which is 82 meV per atom lower.", "The crystal lies 82 meV per atom above another structure of this formula, one from OQMD in space group I4/mcm."]}, "run_times": {"this_property": ["HSE06 single point with band energies (8 atoms, 80 k-points, bands at 4 k-points): 53 s on 16 vCPUs (Intel Xeon).", "r²SCAN+SOC single point with band energies (8 atoms, 144 k-points, with a search for the band edges over many further k-points): 42 s on 16 vCPUs (Intel Xeon).", "HSE06+SOC single point with band energies (8 atoms, 80 k-points, bands at 2 k-points): 4.2 min on 32 vCPUs (Intel Xeon).", "r²SCAN single point (8 atoms, 48 k-points): 12 s on 4 vCPUs (Intel Xeon).", "r²SCAN single point (8 atoms, 448 k-points): 26 s on 16 vCPUs (Intel Xeon).", "r²SCAN single point with band energies, 3 runs (8 atoms, 252 k-points): from 6 s (bands at 15 k-points) to 27 s (bands at 544 k-points) on 16 vCPUs, summing to 45 s.", "Together these used 3.0 vCPU-hours."]}}